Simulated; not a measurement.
{"formula": "BaAuSn3", "space_group": "I4mm", "property": "vacancy", "of": {"defect": "Ba vacancy", "charge": 0}, "method": {"name": "r²SCAN supercell, relaxed in a fixed cell", "program": "dft", "known_error": "In 25 pure metals the vacancy's energy was 0.3 eV from the measured one on average and up to 1.1 eV off; no alloy or metallic compound was checked, and of magnetic compounds only two oxides, whose O vacancies were 0.3 and 0.9 eV too high."}, "notes": ["It is in a supercell of 50 atoms that repeats every 11.3 Å.", "Its cell was run without spin, so no moment was looked for.", "In the compound the chemical potential of Ba is at most its element's, and wherever it is lower, the vacancy costs less by as much.", "The values leave out spin–orbit coupling."], "caution": "Some of these results are doubtful; see the notes after them.", "values": {"formation_energy_with_its_atom_put_in_its_element_eV": 2.98, "the_same_with_no_atom_moved_eV": 3.13, "element_as": "bcc Ba (space group Im-3m)", "change_of_net_moment_muB": null}, "structure": {"cell": {"a": 5.058, "c": 11.175}, "sites": [["Ba", "2a", 0, 0, 0], ["Au", "2a", 0, 0, 0.3547], ["Sn", "2a", 0, 0, 0.5992], ["Sn", "4b", 0, 0.5, 0.2479]], "relaxed_in": "r²SCAN", "starting_structure": "a measured one from the Crystallography Open Database"}, "ground_state": {"method": "r²SCAN", "program": "dft", "energy_above_hull_meV_per_atom": 0, "magnetic_order": "none"}, "notes_on_the_results": {"notes": ["The energy with no atom moved is rough, since it adds the gain by relaxing as found on the relaxation's coarser k-points.", "Relaxing moves the nearest atoms: 13 Sn by 0.01 to 0.12 Å inwards; 5 Au by 0.06 Å outwards on average.", "The final run's finer k-points lowered the vacancy's energy by 0.13 eV, which is included. A learned potential (PET-OMat) gave DFT its first guess, and found no other low minimum by pushing the atoms around this vacancy."]}, "run_times": {"this_property": ["The learned potential PET-OMat, relaxations of a supercell with a vacancy (49 atoms, 1 defect position): 37 s on 16 vCPUs (AMD EPYC).", "r²SCAN relaxation in a fixed cell, 2 runs (18 k-points, 4 steps): 1.9 min (49 atoms) and 2.1 min (50 atoms) on 16 vCPUs (Intel Xeon).", "r²SCAN single point, 2 runs (5 atoms): 17 s (180 k-points) and 3.1 min (1,000 k-points) on 4 vCPUs.", "r²SCAN single point, 2 runs (49 atoms): 57 s (18 k-points) and 2.5 min (100 k-points) on 16 vCPUs (AMD EPYC).", "Together these used 2.4 vCPU-hours.", "Its runs, timed or not, include those on the perfect crystal, but not any shared ones behind its element's energy."]}}